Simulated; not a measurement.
{"formula": "Sc2PuS4", "space_group": "Cmcm", "property": "electric field gradients and quadrupole couplings", "method": {"name": "r²SCAN", "program": "dft", "known_error": "In our tests on 74 crystals, none a known magnet or with a U, 83 quadrupole couplings lay typically 10% from the measured ones, but small ones can be far off, and in four salts with nearly degenerate d orbitals Fe's Mössbauer splittings were mostly 1.6 to 3 times too large."}, "notes": ["The gradients are for atoms at rest. Vzz is the tensor's principal value of largest size. A coupling is the size of eQVzz/h, for the isotope's tabulated quadrupole moment Q (Stone, IAEA, INDC(NDS)-0833, 2021). A site's number counts its element's sites in the structure's order.", "Spin–orbit coupling is left out, which can move the gradients at and beside Pu. In our tests it moved some heavy elements' by next to nothing, and Bi's in Bi₂Se₃ by over half.", "The remaining notes are on the crystal's structure and ground state.", "A partly filled 5f shell has several states in r²SCAN, and a calculation can end in one that is up to 0.1 eV per atom above the lowest, with another gap and another ranking of the magnetic orders. In our tests, r²SCAN's volumes for metals with moments on plutonium ran from 6% too small to 10% too large.", "The ground state's moments on plutonium are the spins alone, without the orbital moments that spin–orbit coupling brings. The real moments on plutonium, and their order, may be quite different, and in many such metals they vanish.", "DFT can miss strong correlation in the 5f bands of plutonium, so the real states at the Fermi level may be quite different.", "r²SCAN can give a metal moments that are too large, or that the real one lacks, and can choose the wrong order."], "caution": "Some of these results are doubtful; see the notes after them.", "values": {"sites": {"Sc": {"Vzz_1e21_V_per_m2": -1.4, "asymmetry": 0.16, "Vzz_axis": "towards a neighbouring S", "isotope": "45Sc", "quadrupole_coupling_size_MHz": 7.44, "highest_NQR_line_MHz": 1.59}, "Pu": {"Vzz_1e21_V_per_m2": null}, "S1": {"Vzz_1e21_V_per_m2": 0.98, "asymmetry": 0.34, "isotope": "33S", "quadrupole_coupling_size_MHz": 1.64, "highest_NQR_line_MHz": 0.836}, "S2": {"Vzz_1e21_V_per_m2": -1.23, "asymmetry": 0.43, "isotope": "33S", "quadrupole_coupling_size_MHz": 2.07, "highest_NQR_line_MHz": 1.06}, "S3": {"Vzz_1e21_V_per_m2": -2.24, "asymmetry": 0.13, "isotope": "33S", "quadrupole_coupling_size_MHz": 3.75, "highest_NQR_line_MHz": 1.88}}}, "structure": {"cell": {"a": 3.748, "b": 12.258, "c": 12.649}, "sites": [["Sc", "8f", 0, 0.3681, 0.065], ["Pu", "4c", 0, 0.1167, 0.25], ["S", "4a", 0, 0, 0], ["S", "4c", 0, 0.4461, 0.25], ["S", "8f", 0, 0.2699, 0.6154]], "relaxed_in": "r²SCAN", "starting_structure": "a calculated one from the Alexandria database"}, "ground_state": {"method": "r²SCAN", "program": "dft", "energy_above_hull_meV_per_atom": 2, "magnetic_order": "antiferromagnetic"}, "notes_on_the_results": {"notes": ["In 10²¹ V/m², Vzz comes out as +43.1 (asymmetry 0.61) at Pu. That isn't given as a value, since the f shell may be partly filled, and this calculation can't be relied on for which of its orbitals are filled.", "At S1, S2 and S3, a coarser mesh of k-points may change the gradient by up to a quarter, or by 0.04 × 10²¹ V/m² where it is small.", "The gradients are those of the magnetic state, whose order, uneven filling of the orbitals or slight distortion can give a site a gradient or an asymmetry that the structure's symmetry forbids. Where it makes a site's atoms differ, the largest is given. Vzz runs from −1.40 to −1.30 at Sc and from +0.72 to +0.98 at S1. An NQR line leaves out the hyperfine field of that order, which would split it.", "The remaining notes are on the crystal's structure and ground state.", "In its magnetic order, a distortion shifts atoms by up to 0.03 Å, which is averaged out in the structure that is given."]}, "run_times": {"this_property": ["r²SCAN single point with electric field gradients, 2 runs (28 atoms, spin-polarised): 3.0 min (96 k-points) and 31 min (192 k-points) on 16 vCPUs (Intel Xeon)."]}}